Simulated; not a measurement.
{"formula": "Mg8In5Sn", "space_group": "I-4", "property": "relaxed structure and formation energy", "method": {"name": "r²SCAN", "program": "dft", "known_error": "On alloys and other crystals with few anions or none in our tests, it missed measured formation enthalpies by 0.05 eV per atom and volumes by 1.5% on average. Its competing phases and elements may have used any of our builds. Put on one zero, their energies agreed within 0.13 meV per atom in nine of ten, but about one magnetic run in fifty ended in another state."}, "notes": ["A learned potential took the relaxation's first steps, and DFT finished it. No distortion of lower symmetry was looked for, except any that an order of spins or orbitals brings, so the crystal may be unstable against one.", "The values with spin–orbit coupling rest on a further run, with no atom moved. All the others leave it out.", "The hull is built from a list of measured and predicted phases of these elements, in the same method. Most of those were relaxed by a learned potential and then loosely by DFT, which in a few left the potential's cell as it was.", "The states at the Fermi level are averaged over about 0.1 eV.", "A label such as Mg1 counts that element's sites, in the structure's order.", "The formation energy is relative to hcp Mg, tetragonal In and grey Sn.", "Our list of phases has no other structure of this formula, so none was compared.", "r²SCAN puts grey tin, the reference for Sn, about 0.1 eV per atom too far below white tin, the metal (against the real difference in Mehl et al., arXiv:2010.07168). So a metal's formation energy can be about 0.1 eV too high for each Sn atom, as our fit to measured intermetallics also finds, with a wide scatter. That changes its energy above the hull only where elemental Sn is a competing phase."], "values": {"formation_energy_eV_per_atom": -0.054, "energy_above_hull_meV_per_atom": 107, "cohesive_energy_eV_per_atom": 2.12, "band_gap_eV": 0.0, "states_at_fermi_level_per_eV_per_atom": 0.38, "unenhanced_sommerfeld_coefficient_mJ_per_K2_per_mol_of_atoms": 0.9, "density_g_per_cm3": 4.38, "volume_Å3_per_atom": 24.02, "magnetic_order": "none", "formation_energy_with_spin_orbit_eV_per_atom": -0.056, "band_gap_with_spin_orbit_eV": 0.0, "states_at_fermi_level_with_spin_orbit_per_eV_per_atom": 0.38, "dimensions_of_bonding": 3, "is_polar": false, "nearest_neighbours_Å": {"Mg–In": 2.86, "Mg–Sn": 2.89}, "neighbours": {"Mg1": "5 In at 2.99 to 3.25 Å, 4 Mg (1 at 3.21, 1 at 3.25 and 2 at 3.30 Å) and 1 Sn at 3.37 Å", "Mg2": "5 In at 2.86 to 3.14 Å, 1 Sn at 2.89 Å and 3 Mg (1 at 3.25 and 2 at 3.30 Å)", "In1": "8 Mg (4 at 2.86 and 4 at 2.99 Å) [distorted triangular dodecahedron]", "In2": "8 Mg at 2.97 to 3.25 Å and 2 In at 3.30 Å", "Sn": "8 Mg (4 at 2.89 and 4 at 3.37 Å)"}, "shortest_distances_of_other_pairs_Å": {"In–Sn": 3.98}, "lowest_mixture_of_other_formulas": [{"formula": "MgIn", "space_group": "P4/mmm", "share_of_atoms": 0.571, "formation_energy_eV_per_atom": -0.136, "structure_is_from": "the Materials Project"}, {"formula": "Mg2In", "space_group": "P-62m", "share_of_atoms": 0.214, "formation_energy_eV_per_atom": -0.13, "structure_is_from": "the Materials Project"}, {"formula": "Mg2Sn", "space_group": "Fm-3m", "share_of_atoms": 0.214, "formation_energy_eV_per_atom": -0.26, "structure_is_from": "the Materials Project"}], "energy_above_that_mixture_meV_per_atom": 107}, "structure": {"cell": {"a": 8.69, "c": 8.907}, "sites": [["Mg", "8g", 0.0647, 0.3271, 0.9169], ["Mg", "8g", 0.0948, 0.1813, 0.252], ["In", "2a", 0, 0, 0], ["In", "8g", 0.1059, 0.2151, 0.5836], ["Sn", "2c", 0, 0.5, 0.25]], "relaxed_in": "r²SCAN", "before_relaxation": {"source": "a calculated one from the Alexandria database", "space_group": "I-4", "cell": {"a": 8.76, "c": 8.983}, "sites": [["Mg", "8g", 0.0666, 0.328, 0.9188], ["Mg", "8g", 0.0953, 0.1796, 0.2546], ["In", "2a", 0, 0, 0], ["In", "8g", 0.1089, 0.2187, 0.5857], ["Sn", "2c", 0, 0.5, 0.25]]}}, "notes_on_the_results": {"notes": ["No lower state came from starting with parallel or opposed spins."]}, "run_times": {"relaxation_and_ground_state": ["The learned potential PET-MAD, first guess at the structure, which DFT may not use (14 atoms): 11 s on 4 vCPUs (Intel Xeon).", "r²SCAN single point, 5 runs (14 atoms): from 25 s (3×3×3 k-mesh, spin-polarised) to 62 s (96 k-points, spin-polarised, light settings) on 4 vCPUs (Intel Xeon), summing to 3.5 min.", "r²SCAN single point, 5 runs: from 13 s (14 atoms, 256 k-points) to 29 s (28 atoms, 48 k-points, spin-polarised, light settings) on 16 vCPUs (Intel Xeon), summing to 1.7 min.", "r²SCAN relaxation (14 atoms, 108 k-points, 5 steps): 18 s on 16 vCPUs (Intel Xeon).", "r²SCAN single point with band energies (14 atoms, 192 k-points, bands at 128 k-points): 32 s on 16 vCPUs (Intel Xeon).", "r²SCAN single point with density of states (14 atoms, 4×4×4 k-mesh, 8×8×8 k-mesh for the density of states): 15 s on 16 vCPUs (Intel Xeon).", "r²SCAN+SOC single point with density of states (14 atoms, 4×4×4 k-mesh, 8×8×8 k-mesh for the density of states): 54 s on 16 vCPUs (Intel Xeon).", "Together these used 73 vCPU-minutes."]}}